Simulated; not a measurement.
{"formula": "Sr2AlRuO6", "space_group": "Fm-3m", "property": "phonon spectrum", "method": {"name": "harmonic phonons by finite displacements in r²SCAN", "program": "The DFT code for the forces and phonopy 4.13 for the interpolation, with our own scripts for the force constants and sums", "known_error": "In our tests of r²SCAN on magnetic insulators, mostly with a U, the highest optical frequency at Γ, without any longitudinal shift, was typically 1% from the measured one and at worst 35% (17 crystals), and the entropy, which lacks the spins' part, up to 22% too low (4)."}, "notes": ["The force constants are from frozen waves at 4 distinct wavevectors, on a superlattice that is at least 10 Å across.", "Its magnetic state has less symmetry than its space group, as has any distortion that comes with it, which can split modes, and where it makes two kinds of one named point, the softer is listed.", "The LO–TO splitting is from Born charges and ε∞ found by perturbation theory with PBEsol+U, on the crystal as relaxed in PBEsol+U, with a U of 3.5 eV on Ru, so the longitudinal modes and the highest frequency are less sure than the rest.", "The sums over the modes are given whether or not the crystal survives to each temperature, and leave out anharmonicity, thermal expansion and the spins' part.", "An instability between the calculated wavevectors could be missed, as could a weak one to a uniform strain.", "The Debye temperature is that of a Debye spectrum with the same mean frequency, and can lie far from the usual one, which rests on the sound waves.", "The dispersion's lines are in the reciprocal axes of the conventional cell, and run from Γ up to the wave that doubles the primitive cell. A point with * is interpolated, which is least sure for the lowest branches, and can make a real mode imaginary. At ζ = 0 the longitudinal modes have their shift for that direction. The moments make some equivalent directions unlike. Each line is only one of those, and its indices don't say which.", "The remaining notes are on the crystal's structure and ground state.", "r²SCAN can choose the wrong magnetic order, or give one to a crystal that really has none."], "caution": "The crystal's structure or ground state is in some doubt; see the notes after the results.", "structure": {"cell": {"a": 7.695}, "sites": [["Sr", "8c", 0.25, 0.25, 0.25], ["Al", "4a", 0, 0, 0], ["Ru", "4b", 0.5, 0.5, 0.5], ["O", "24e", 0.2471, 0, 0]], "relaxed_in": "r²SCAN", "starting_structure": "a calculated one from the Alexandria database"}, "values": {"has_imaginary_modes": false, "highest_frequency_cm-1": 825, "optical_frequencies_at_gamma_cm-1": [42, 56, 56, 150, 150, 150, 161, 161, 161, 292, 292, 301, 328, 328, 337, 414, 414, 422, 429, 429, 429, 549, 566, 634, 634, 639, 821], "frequencies_at_zone_boundary_cm-1": {"X": [90, 118, 120, 120, 128, 128, 172, 172, 183, 209, 293, 293, 315, 315, 326, 328, 328, 332, 332, 333, 437, 437, 461, 474, 564, 628, 628, 644, 715, 794], "L": [112, 113, 124, 124, 125, 143, 174, 177, 201, 203, 208, 234, 246, 322, 330, 341, 360, 360, 398, 400, 401, 403, 462, 499, 511, 519, 651, 660, 781, 810]}, "dispersion_cm-1": {"(ζ, 0, 0)": {"ζ = 0": [0, 0, 0, 42, 56, 56, 150, 150, 150, 161, 161, 182, 292, 292, 301, 328, 337, 406, 414, 422, 429, 429, 429, 480, 549, 566, 634, 639, 734, 821], "ζ = 1/2*": [80, 86, 87, 135, 137, 138, 139, 165, 166, 182, 186, 219, 301, 307, 310, 332, 338, 345, 380, 386, 442, 445, 446, 461, 567, 585, 630, 636, 750, 812], "ζ = 1": [99, 118, 120, 120, 129, 132, 172, 175, 183, 213, 297, 302, 312, 315, 321, 323, 328, 328, 336, 340, 438, 445, 461, 465, 580, 629, 633, 641, 726, 793]}, "(ζ, ζ, 0)": {"ζ = 0": [0, 0, 0, 42, 56, 56, 150, 150, 150, 161, 161, 182, 292, 292, 301, 328, 337, 406, 414, 422, 429, 429, 429, 480, 549, 566, 634, 639, 734, 821], "ζ = 1/2*": [100, 108, 122, 134, 139, 154, 175, 177, 186, 195, 202, 227, 265, 314, 321, 340, 350, 358, 375, 383, 406, 416, 471, 476, 513, 591, 636, 655, 769, 800], "ζ = 1": [90, 118, 120, 120, 128, 128, 172, 172, 183, 209, 293, 293, 315, 315, 326, 328, 328, 332, 332, 333, 437, 437, 461, 474, 564, 628, 628, 644, 715, 794]}, "(ζ, ζ, ζ)": {"ζ = 0": [0, 0, 0, 42, 56, 56, 150, 150, 150, 161, 161, 182, 292, 292, 301, 328, 334, 407, 414, 420, 429, 429, 429, 480, 549, 566, 634, 637, 737, 821], "ζ = 1/4*": [72, 74, 127, 127, 133, 133, 139, 145, 147, 173, 173, 189, 276, 313, 313, 346, 349, 377, 389, 394, 427, 428, 449, 490, 531, 543, 644, 650, 756, 820], "ζ = 1/2": [112, 113, 124, 124, 125, 143, 174, 177, 201, 203, 208, 234, 246, 322, 330, 341, 360, 360, 398, 400, 401, 403, 462, 499, 511, 519, 651, 660, 781, 810]}}, "density_of_states": {"bin_width_cm-1": 50, "percent_of_modes": [0, 2, 18, 11, 7, 5, 13, 11, 7, 6, 3, 3, 6, 2, 1, 3, 2]}, "mean_frequency_cm-1": 345, "mean_frequency_by_element_cm-1": {"Sr": 138, "Al": 382, "Ru": 282, "O": 419}, "debye_temperature_of_the_mean_frequency_K": 663, "widest_gap_cm-1": 55, "branch_groups": [{"branches": 24, "range_cm-1": [0, 499], "kinetic_energy_percent": {"O": 52, "Sr": 25, "Al": 12, "Ru": 11}}, {"branches": 4, "range_cm-1": [511, 660], "kinetic_energy_percent": {"O": 93}}, {"branches": 1, "range_cm-1": [715, 781], "kinetic_energy_percent": {"O": 94}}, {"branches": 1, "range_cm-1": [790, 825], "kinetic_energy_percent": {"O": 96}}], "zero_point_energy_meV_per_atom": 64.2, "vibrational_free_energy_meV_per_atom": {"50 K": 64, "100 K": 63, "200 K": 54, "298 K": 37, "600 K": -50, "1000 K": -222}, "vibrational_entropy_J_per_K_mol_atoms": {"50 K": 1.0, "100 K": 4.6, "200 K": 12.7, "298 K": 19.8, "600 K": 34.9, "1000 K": 47.1}, "isochoric_heat_capacity_J_per_K_mol_atoms": {"50 K": 2.7, "100 K": 8.1, "200 K": 15.6, "298 K": 19.4, "600 K": 23.2, "1000 K": 24.3}, "isochoric_specific_heat_at_298_K_J_per_g_K": 0.486, "mean_on_site_force_constant_N_per_m": {"Sr": 110, "Al": 247, "Ru": 611, "O": 200}, "rms_displacement_along_one_axis_at_298_K_Å": {"Sr": 0.073, "Al": 0.058, "Ru": 0.047, "O": 0.083}, "rms_displacement_along_one_axis_at_0_K_Å": {"Sr": 0.039, "Al": 0.043, "Ru": 0.028, "O": 0.057}}, "ground_state": {"method": "r²SCAN", "program": "dft", "energy_above_hull_meV_per_atom": 0, "magnetic_order": "antiferromagnetic"}, "notes_on_the_results": {"notes": ["The optical frequencies at Γ are without the shift of the longitudinal modes, which takes none above the highest.", "The zone's boundary is listed only where a wave doubles the cell. The softest mode there has 100% of its kinetic energy on O, and moves the atoms mostly across the wavevector. O moves furthest.", "The forces are those of its calculated antiferromagnetic order at 0 K.", "The remaining notes are on the crystal's structure and ground state.", "Without a U, the gap in r²SCAN of a compound with moments on an open d shell can be several times too narrow.", "The ground state leaves out spin–orbit coupling, which is strong on Ru, and can change or remove the moments, and with them the order and any gap."]}, "run_times": {"this_property": ["r²SCAN single point, 30 runs (spin-polarised): from 14 s (20 atoms, 256 k-points) to 77 s (40 atoms, 128 k-points) on 16 vCPUs (AMD EPYC), summing to 24 min.", "PBEsol+U single point, 3 runs (20 atoms, spin-polarised): from 6 s (36 k-points) to 25 s (256 k-points) on 4 vCPUs (AMD EPYC), summing to 47 s.", "PBEsol+U relaxation (20 atoms, 96 k-points, spin-polarised, 5 steps): 8 s on 16 vCPUs (AMD EPYC).", "PBEsol+U single point with band energies, 2 runs (20 atoms, 245 k-points, spin-polarised): 9 s (bands at 19 k-points) and 18 s (bands at 79 k-points) on 16 vCPUs (AMD EPYC).", "PBEsol+U DFPT permittivity and Born charges with their ground state (20 atoms, 96 k-points, further k-points of its own for the field's response, spin-polarised): 49 s on 16 vCPUs (AMD EPYC).", "phonopy, phonon spectrum and thermal properties from given force constants (10 atoms): 5 s on 4 vCPUs (AMD EPYC).", "phonopy, phonon density of states from given force constants (10 atoms): 4 s on 4 vCPUs (AMD EPYC).", "phonopy, phonon dispersion from given force constants (10 atoms): 2 s on 4 vCPUs (AMD EPYC).", "Together these used 6.9 vCPU-hours."]}}